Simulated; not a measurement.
{"formula": "CsBiHgBr6", "space_group": "P312", "property": "orbital make-up of the electronic states", "method": {"name": "r²SCAN+rVV10, with Löwdin's projections of the states", "program": "our DFT code", "known_error": "In our tests on 61 crystals, our DFT code and VASP agreed within 0.05 eV on a centre and 1 point on a share nine times in ten, but another choice of orbitals often changes a share by 10 to 60% of itself, and typically moves a centre by 0.1 eV, or by 0.3 for an early metal's d and 0.7 for a metal's p."}, "notes": ["Our DFT code projects the states on free atoms' orbitals, made orthogonal by Löwdin's method, and our own script averages over energy, so counts and shares are approximate.", "A shell's centre is the mean energy of the middle 80% of its filled states, over all its element's atoms, and its marks are the means around their 10% and 90% points. Its count includes its share of the bonds, so a formally empty shell has one too.", "Energies are from the valence-band top, and states are counted down to −17 eV. A shell may have gaps between its marks, so its centre is a mean and needn't be a level. Weight in a distant band can pull a mark far out, and the centre too.", "The shares of the highest filled and the lowest empty state are means over any states that are degenerate with them. Those within 0.3 eV can differ, since a flatter band nearby can outweigh that state.", "The empty d shell of Cs isn't projected on, so the other atoms' shares take in part of that weight.", "These states are calculated without spin–orbit coupling, which would split Bi 6p, Br 4p, Cs 5p and Hg 5d.", "The remaining notes are on the crystal's structure and ground state.", "With spin–orbit coupling a gap in r²SCAN+rVV10 is usually too narrow, so it needn't be nearer the real one than the gap without."], "caution": "Some of these results are doubtful; see the notes after them.", "structure": {"cell": {"a": 7.339, "c": 7.806}, "sites": [["Cs", "1a", 0, 0, 0], ["Bi", "1d", "1/3", "2/3", 0.5], ["Hg", "1f", "2/3", "1/3", 0.5], ["Br", "6l", 0.3795, 0.0054, 0.7138]], "relaxed_in": "r²SCAN+rVV10", "starting_structure": "a calculated one from the Alexandria database"}, "values": {"filled_shells": {"Cs 5p": {"electrons_per_atom": 6.0, "centre_eV": -6.55, "lower_mark_eV": -6.6, "upper_mark_eV": -6.4}, "Bi 6s": {"electrons_per_atom": 2.0, "centre_eV": -9.09, "lower_mark_eV": -12.3, "upper_mark_eV": -2.5}, "Bi 6p": {"electrons_per_atom": 2.0, "centre_eV": null, "lower_mark_eV": null, "upper_mark_eV": -2.3}, "Hg 5d": {"electrons_per_atom": 10.0, "centre_eV": -5.26, "lower_mark_eV": -5.5, "upper_mark_eV": -4.2}, "Br 4p": {"electrons_per_atom": 5.5, "centre_eV": -1.2, "lower_mark_eV": -3.2, "upper_mark_eV": -0.2}}, "shares_within_0.3_eV_of_the_valence_band_top_percent": {"Br 4p": 89, "Hg 5d": 6, "Bi 6s": 4, "the rest": 1}, "shares_within_0.3_eV_of_the_conduction_band_bottom_percent": {"Br 4p": 37, "Bi 6p": 1, "the rest": 62}, "shares_of_the_highest_filled_state_percent": {"Br 4p": 88, "Bi 6s": 11, "the rest": 1}, "shares_of_the_lowest_empty_state_percent": {"Br 4p": 32, "the rest": 67}}, "ground_state": {"method": "r²SCAN+rVV10", "program": "our DFT code", "energy_above_hull_meV_per_atom": 58, "magnetic_order": "none"}, "notes_on_the_results": {"notes": ["Part of Bi 6p lies far down, among the s bands, which pull its lower mark down to −12.7 eV, and can pull its centre too, which comes out at −3.66 eV, so neither is given as a value.", "The highest energy at which Cs 5p holds most of the states is −6.49 eV, and the next band begins 1.00 eV above that.", "The rest of the states lies in shells that aren't named, such as most elements' outer s, or in no orbital, as between the atoms. At the conduction-band bottom it is so large that the named shells are a poor description. Most metals' empty p shells aren't projected on, so their neighbours' counts and shares take in part of that weight.", "The remaining notes are on the crystal's structure and ground state.", "Spin–orbit coupling narrows the gap in r²SCAN+rVV10 little, if at all. In our tests on such compounds of Pb, Bi or Po, that gap was typically 20 to 30% narrower than HSE06's, which may itself be too wide."]}, "run_times": {"this_property": ["Our DFT code, r²SCAN+rVV10 single point with density of states (9 atoms, 4×4×4 k-mesh, 567-point k-mesh for the density of states): 32 s on 16 vCPUs (Intel Xeon)."]}}